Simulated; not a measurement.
{"subject": "A step of wet etching: the Si–H bond of Si(OH)₃–H, attacked in water by water, with 3 further water molecules", "context": "The molecule can be a dissolved product of etching. The etchant is met in rinses and every aqueous bath. Clusters and etchants are crossed systematically, so this needn't be a workable etch, and one step's rate isn't a film's etch rate.", "cluster_smiles": "O[Si:1](O)(O)[H:2]", "etchant_smiles": "[OH2:3]", "numbered_atoms": "1 is the centre, 2 leaves it, and 3 or an atom like it attacks. Protons on N, O, S and halogens are free to move, so the names are of the starting forms.", "total_charge": 0, "method": {"search": "A learned potential (OrbMol-v2), with a correction for the solvent that we fitted to DFT, searched at random for the complexes, intermediates and saddles, with protons passing directly or by way of the other molecules. It kept only paths on which the named etchant breaks the named bond, though a water may bind the centre too, and which leave the cluster's other bonds whole. So an attack by another of the molecules, on another bond or on a capping group may be faster. Most of that search ran on a quicker network that we taught to copy the potential, which then refined the lowest. All structures are closed shells, so no path by way of radicals, or of the solid's own electrons and holes, was searched.", "structures_and_vibrations": "B3LYP-D4 in PySCF, in a C-PCM continuum of water with SMD's radii (but at least 2 Å for metals), then converged the lowest candidates, followed each saddle downhill to both its ends by relaxations in short steps, and gave the vibrations, by differences of its forces. Its basis is def2-SVP on H to F, and def2-TZVP on heavier atoms without the main groups' f functions, with diffuse functions on N, chalcogens and halogens. Every structure, vibration and energy here is from DFT or beyond. ", "energies": "Final energies are single points by PySCF, in the def2-TZVPD basis with density fitting, in SMD's continuum of water at 25 °C, with SMD18's radii for Br and I and at least 2 Å for each metal. Elements past Kr have def2's scalar-relativistic core potentials, and there is no other relativity, no spin–orbit coupling and no counterpoise correction. The second continuum is C-PCM, with 1.2 times the van der Waals radii (1.32 Å for H, and at least 2.4 Å for metals) and no surface tensions. The values in a vacuum are on the same structures. There most ions with two or more negative charges don't bind their last electrons, which only the basis holds in. CCSD(T) is a composite estimate of its basis limit in a vacuum, with ωB97M-V's solvation energy added: Hartree–Fock in quadruple zeta, MP2's correlation extrapolated from triple and quadruple zeta (both by PySCF), and Psi4's DLPNO-CCSD(T) less its local MP2 in triple zeta, with its normal cut-offs, but for a tight one on pairs and looser ones on triples. The bases are jun-cc-pV(n+d)Z for H, B to F and Al to Cl, cc-pwCVnZ for the d block, and aug-cc-pwCVnZ less its highest diffuse shell for the heavier p block, with core potentials from Cu on. The d block's outer cores and the heavier p block's d shells are correlated, and other cores are frozen. On 14 small reactions of ours, the local approximation was 0.014 eV (0.6% of their mean size) from canonical CCSD(T) on average, and at most 0.04 eV (3%), and bound every complex a little too weakly.", "charges_and_bond_orders": "Charges, Wiberg's bond orders (both in intrinsic atomic orbitals) and frontier levels are ωB97M-V's in SMD. Atoms are numbered by their lines in that point's own structure, and angles are in degrees.", "free_energies": "A free energy adds to each method's energy the zero-point and thermal terms of a rigid rotor and harmonic oscillator, with Grimme's free-rotor entropy for soft modes, at 1 mol/L. Each state is the lowest arrangement that was found for it, with no symmetry number or entropy of conformers, so values are for one bond. Changes of conformer and of hydrogen bonds, the moves of protons away from an intermediate's centre or within the reactants' and products' complexes, and a metal's uptake of water are all taken to be fast.", "barriers_and_rates": "The barrier is the largest rise in free energy along the path, from the separate reactants, their complex, or any intermediate that is reached before that rise's top. B3LYP-D4, with estimated thermal terms, judges which minima off the path are so reached. But where such a minimum seemed deep enough to raise the barrier, and its way in lay within about 30 kJ/mol of that top, ωB97M-V at 25 °C settles it for all methods. Every method's barrier is along the path that is lowest by ωB97M-V, which needn't be its own lowest. Rates are Eyring's, with no tunnelling or recrossing. The continuum is that of pure water at 25 °C at every temperature, which is a rough stand-in for a hot or concentrated bath, and its own entropy is counted in the energy. Bringing molecules together costs a gas's entropy here, so a barrier from the separate reactants probably grows too fast with temperature, by roughly 15 kJ/mol in 100 K, and these rates give no reliable activation energy."}, "known_errors": "These calculations missed their check against measurements, in every method. On 31 measured rates of molecules in water, ωB97M-V's barriers are 13 kJ/mol (17%) off on average, which is over a hundredfold in rate. It orders 49 of 53 clearly different pairs of molecules' rates rightly, but its differences are about as far off as the measured ones are large. Against 19 etch rates of Si, Ge and their compounds, each taken as one site's barrier, it's 27 kJ/mol (30%) off, and orders only 16 of 21 clear pairs rightly, so it doesn't predict selectivities. Its 22 activation energies are 30 kJ/mol (51%) too low on average. No molecule tested an oxidation, fluoride's attack on Si, or any bond of Si or Ge but Si–O, and nothing tested HfO₂, ZrO₂, a low-k film or any III–V compound but AlN. For Si–Si and Si–H bonds, ωB97M-V's barriers are 4 kJ/mol (5%) off on average against five etch rates of silicon, in baths with no oxidant. In our own tests, three new searches in place of the one, with an earlier and less thorough way of following them up, moved 102 barriers by 4 kJ/mol (6%) on average, 13 of them by over 10, and by at most 26. Converging and vibrating the structures again in a triple-zeta basis on every atom moved 21 smaller cases' barriers by 1.2 kJ/mol (1.4%) on average, and by at most 4. The forces leave out the grid's response. Adding it, on a finer grid, moved 34 structures' free energies by 0.3 kJ/mol on average (0.4% of a typical barrier), and by at most 3.", "separate_reactants": {"about": "The zero of every level is the cluster alone at 1 mol/L, and the etchant together with its waters at 13.8 mol/L, which is pure water's 55.3 shared among such clusters, each in the continuum.", "cluster": {"centre": "Si2", "centre's_charge": 1.71, "centre's_neighbours": [{"atoms": "Si2–H6", "group": "H, which leaves", "length_ang": 1.467, "bond_order": 0.85, "charge": -0.22}, {"atoms": "Si2–O1", "group": "OH", "length_ang": 1.639, "bond_order": 0.76, "charge": -0.92, "hydrogen_bonds_accepted": 0, "angle_from_the_leaving_atom": 106}, {"atoms": "Si2–O3", "group": "OH", "length_ang": 1.643, "bond_order": 0.76, "charge": -0.92, "hydrogen_bonds_accepted": 0, "angle_from_the_leaving_atom": 105}, {"atoms": "Si2–O4", "group": "OH", "length_ang": 1.646, "bond_order": 0.74, "charge": -0.92, "hydrogen_bonds_accepted": 0, "angle_from_the_leaving_atom": 114}], "highest_filled_eV": -11.606, "lowest_empty_eV": 0.813}, "etchant_with_its_waters": {"molecules": "4 H₂O", "highest_filled_eV": -11.552}}, "mechanism": "associative: the centre takes a new group, and the bond breaks afterwards", "lowest_path_found": [{"point": "the reactants' complex", "molecules": "SiH₄O₃ + 4 H₂O", "free_energy_at_25_C_kJ_per_mol": {"ωB97M-V": 10.2, "PBE0-D3(BJ)": 6.3, "r²SCAN-D4": 5.3, "LC-ωPBE-D3(BJ)": 13.2, "CCSD(T)": 11.4, "ωB97M-V in C-PCM": 9.2}, "energy_without_thermal_terms_by_ωB97M-V_kJ_per_mol": -43.0, "centre": "Si2", "centre's_charge": 1.66, "centre's_neighbours": [{"atoms": "Si2–H5", "group": "H, which leaves", "length_ang": 1.468, "bond_order": 0.87, "charge": -0.2}, {"atoms": "Si2–O1", "group": "OH", "length_ang": 1.643, "bond_order": 0.77, "charge": -0.94, "hydrogen_bonds_accepted": 0, "angle_from_the_leaving_atom": 107}, {"atoms": "Si2–O3", "group": "OH", "length_ang": 1.644, "bond_order": 0.76, "charge": -0.94, "hydrogen_bonds_accepted": 0, "angle_from_the_leaving_atom": 107}, {"atoms": "Si2–O4", "group": "OH", "length_ang": 1.646, "bond_order": 0.76, "charge": -0.94, "hydrogen_bonds_accepted": 0, "angle_from_the_leaving_atom": 108}]}, {"point": "saddle 1", "what": "Between the two ends of its descents, Si2–O7 forms, H15 moves from O8 to O6 and H17 moves from O7 to O8.", "unstable_mode_per_cm": "674i", "that_mode_mostly_changes": ["O6–H15", "O8–H15"], "free_energy_at_25_C_kJ_per_mol": {"ωB97M-V": 89.8, "PBE0-D3(BJ)": 81.2, "r²SCAN-D4": 71.8, "LC-ωPBE-D3(BJ)": 87.3, "CCSD(T)": 100.4, "ωB97M-V in C-PCM": 96.5}, "energy_without_thermal_terms_by_ωB97M-V_kJ_per_mol": 34.8, "centre": "Si2", "centre's_charge": 1.62, "centre's_neighbours": [{"atoms": "Si2–H5", "group": "H, which leaves", "length_ang": 1.488, "bond_order": 0.81, "charge": -0.26}, {"atoms": "Si2–O1", "group": "OH", "length_ang": 1.716, "bond_order": 0.63, "charge": -0.89, "hydrogen_bonds_accepted": 1, "angle_from_the_leaving_atom": 118}, {"atoms": "Si2–O3", "group": "OH", "length_ang": 1.707, "bond_order": 0.65, "charge": -0.89, "hydrogen_bonds_accepted": 1, "angle_from_the_leaving_atom": 127}, {"atoms": "Si2–O4", "group": "OH", "length_ang": 1.751, "bond_order": 0.6, "charge": -0.96, "hydrogen_bonds_accepted": 0, "angle_from_the_leaving_atom": 89}, {"atoms": "Si2–O7", "group": "OH", "length_ang": 1.827, "bond_order": 0.5, "charge": -0.88, "hydrogen_bonds_accepted": 1, "angle_from_the_leaving_atom": 89}], "other_changing_bonds": [{"atoms": "O6–H15", "length_ang": 1.229, "bond_order": 0.4}, {"atoms": "O7–H17", "length_ang": 1.477, "bond_order": 0.23}, {"atoms": "O8–H15", "length_ang": 1.195, "bond_order": 0.44}, {"atoms": "O8–H17", "length_ang": 1.051, "bond_order": 0.61}]}, {"point": "intermediate 1", "what": "an adduct", "molecules": "SiH₅O₄⁻ + H₃O⁺ + 2 H₂O", "free_energy_at_25_C_kJ_per_mol": {"ωB97M-V": 88.4, "PBE0-D3(BJ)": 81.5, "r²SCAN-D4": 73.2, "LC-ωPBE-D3(BJ)": 87.9, "CCSD(T)": 96.2, "ωB97M-V in C-PCM": 92.5}, "energy_without_thermal_terms_by_ωB97M-V_kJ_per_mol": 25.3, "centre": "Si2", "centre's_charge": 1.63, "centre's_neighbours": [{"atoms": "Si2–H5", "group": "H, which leaves", "length_ang": 1.536, "bond_order": 0.75, "charge": -0.32}, {"atoms": "Si2–O1", "group": "OH", "length_ang": 1.72, "bond_order": 0.63, "charge": -0.9, "hydrogen_bonds_accepted": 1, "angle_from_the_leaving_atom": 92}, {"atoms": "Si2–O3", "group": "OH", "length_ang": 1.736, "bond_order": 0.6, "charge": -0.86, "hydrogen_bonds_accepted": 1, "angle_from_the_leaving_atom": 90}, {"atoms": "Si2–O4", "group": "OH", "length_ang": 1.703, "bond_order": 0.68, "charge": -0.93, "hydrogen_bonds_accepted": 0, "angle_from_the_leaving_atom": 91}, {"atoms": "Si2–O9", "group": "OH", "length_ang": 1.759, "bond_order": 0.55, "charge": -0.9, "hydrogen_bonds_accepted": 1, "angle_from_the_leaving_atom": 176}]}, {"point": "saddle 2", "what": "Between the two ends of its descents, Si2–H5 breaks and H13 moves from O6 to H5.", "unstable_mode_per_cm": "737i", "that_mode_mostly_changes": ["O6–H13", "H5–H13"], "free_energy_at_25_C_kJ_per_mol": {"ωB97M-V": 105.9, "PBE0-D3(BJ)": 94.7, "r²SCAN-D4": 80.7, "LC-ωPBE-D3(BJ)": 105.9, "CCSD(T)": 114.4, "ωB97M-V in C-PCM": 109.5}, "energy_without_thermal_terms_by_ωB97M-V_kJ_per_mol": 58.0, "centre": "Si2", "centre's_charge": 1.81, "centre's_neighbours": [{"atoms": "Si2–H5", "group": "H, which leaves", "length_ang": 1.715, "bond_order": 0.35, "charge": -0.27}, {"atoms": "Si2–O1", "group": "OH", "length_ang": 1.705, "bond_order": 0.65, "charge": -0.95, "hydrogen_bonds_accepted": 0, "angle_from_the_leaving_atom": 177}, {"atoms": "Si2–O3", "group": "OH", "length_ang": 1.685, "bond_order": 0.67, "charge": -0.89, "hydrogen_bonds_accepted": 1, "angle_from_the_leaving_atom": 84}, {"atoms": "Si2–O4", "group": "OH", "length_ang": 1.672, "bond_order": 0.71, "charge": -0.92, "hydrogen_bonds_accepted": 0, "angle_from_the_leaving_atom": 84}, {"atoms": "Si2–O7", "group": "OH", "length_ang": 1.681, "bond_order": 0.67, "charge": -0.89, "hydrogen_bonds_accepted": 1, "angle_from_the_leaving_atom": 84}], "other_changing_bonds": [{"atoms": "H5–H13", "length_ang": 0.975, "bond_order": 0.42}, {"atoms": "O6–H13", "length_ang": 1.264, "bond_order": 0.39}]}, {"point": "the products' complex", "molecules": "SiH₄O₄ + H₂ + 3 H₂O", "free_energy_at_25_C_kJ_per_mol": {"ωB97M-V": -71.5, "PBE0-D3(BJ)": -67.3, "r²SCAN-D4": -79.3, "LC-ωPBE-D3(BJ)": -67.1, "CCSD(T)": -71.3, "ωB97M-V in C-PCM": -74.6}, "energy_without_thermal_terms_by_ωB97M-V_kJ_per_mol": -98.6, "centre": "Si2", "centre's_charge": 1.95, "centre's_neighbours": [{"atoms": "Si2–H5", "group": "H₂, which leaves", "length_ang": 3.911, "bond_order": 0, "charge": 0.0}, {"atoms": "Si2–O1", "group": "OH", "length_ang": 1.635, "bond_order": 0.75, "charge": -0.92, "hydrogen_bonds_accepted": 0}, {"atoms": "Si2–O3", "group": "OH", "length_ang": 1.655, "bond_order": 0.7, "charge": -0.89, "hydrogen_bonds_accepted": 1}, {"atoms": "Si2–O4", "group": "OH", "length_ang": 1.627, "bond_order": 0.77, "charge": -0.94, "hydrogen_bonds_accepted": 0}, {"atoms": "Si2–O6", "group": "OH", "length_ang": 1.629, "bond_order": 0.76, "charge": -0.94, "hydrogen_bonds_accepted": 0}], "imaginary_modes_counted_as_real_per_cm": ["62i", "42i"]}], "barrier": {"at_25_C_kJ_per_mol": {"ωB97M-V": 105.9, "PBE0-D3(BJ)": 94.7, "r²SCAN-D4": 80.7, "LC-ωPBE-D3(BJ)": 105.9, "CCSD(T)": 114.4, "ωB97M-V in C-PCM": 109.5}, "range_over_the_methods_kJ_per_mol": 33.7, "that_range_as_percent_of_ωB97M-V's_barrier": 32, "by_ωB97M-V_it_runs": "from the separate reactants to saddle 2", "its_parts_by_ωB97M-V_kJ_per_mol": {"energy_in_a_vacuum": 43.2, "the_continuum": 14.8, "zero_point_energy": 3.1, "thermal_enthalpy": -4.3, "minus_T_times_entropy": 49.1}, "the_same_rise_by_the_structures'_B3LYP-D4_kJ_per_mol": 110.2}, "rates": [{"celsius": 25, "barrier_by_ωB97M-V_kJ_per_mol": 105.9, "log10_of_the_rate_per_second_in_pure_water": {"ωB97M-V": -5.8, "PBE0-D3(BJ)": -3.8, "r²SCAN-D4": -1.3, "LC-ωPBE-D3(BJ)": -5.8, "CCSD(T)": -7.2, "ωB97M-V in C-PCM": -6.4}}, {"celsius": 80, "barrier_by_ωB97M-V_kJ_per_mol": 115.2, "log10_of_the_rate_per_second_in_pure_water": {"ωB97M-V": -4.2, "PBE0-D3(BJ)": -2.5, "r²SCAN-D4": -0.5, "LC-ωPBE-D3(BJ)": -4.2, "CCSD(T)": -5.4, "ωB97M-V in C-PCM": -4.7}}, {"celsius": 160, "barrier_by_ωB97M-V_kJ_per_mol": 129.0, "log10_of_the_rate_per_second_in_pure_water": {"ωB97M-V": -2.6, "PBE0-D3(BJ)": -1.3, "r²SCAN-D4": 0.4, "LC-ωPBE-D3(BJ)": -2.6, "CCSD(T)": -3.6, "ωB97M-V in C-PCM": -3.0}}], "another_path": {"mechanism": "associative: the centre takes a new group, and the bond breaks afterwards", "points": ["the reactants' complex", {"point": "saddle 3", "what": "Between the two ends of its descents, Si2–O8 forms.", "unstable_mode_per_cm": "94i", "that_mode_mostly_changes": ["Si2–O8"], "free_energy_at_25_C_kJ_per_mol": {"ωB97M-V": 51.9, "PBE0-D3(BJ)": 53.3, "r²SCAN-D4": 49.4, "LC-ωPBE-D3(BJ)": 56.4, "CCSD(T)": 55.7, "ωB97M-V in C-PCM": 51.8}, "energy_without_thermal_terms_by_ωB97M-V_kJ_per_mol": -1.5, "centre": "Si2", "centre's_charge": 1.66, "centre's_neighbours": [{"atoms": "Si2–H5", "group": "H, which leaves", "length_ang": 1.467, "bond_order": 0.83, "charge": -0.23}, {"atoms": "Si2–O1", "group": "OH", "length_ang": 1.664, "bond_order": 0.7, "charge": -0.88, "hydrogen_bonds_accepted": 1, "angle_from_the_leaving_atom": 120}, {"atoms": "Si2–O3", "group": "OH", "length_ang": 1.689, "bond_order": 0.68, "charge": -0.94, "hydrogen_bonds_accepted": 0, "angle_from_the_leaving_atom": 102}, {"atoms": "Si2–O4", "group": "OH", "length_ang": 1.67, "bond_order": 0.7, "charge": -0.88, "hydrogen_bonds_accepted": 1, "angle_from_the_leaving_atom": 115}, {"atoms": "Si2–O8", "group": "OH₂", "length_ang": 2.269, "bond_order": 0.22, "charge": -0.74, "hydrogen_bonds_accepted": 0, "angle_from_the_leaving_atom": 76}]}, {"point": "intermediate 2", "what": "an adduct", "molecules": "SiH₆O₄ + 3 H₂O", "free_energy_at_25_C_kJ_per_mol": {"ωB97M-V": 51.8, "PBE0-D3(BJ)": 52.0, "r²SCAN-D4": 47.7, "LC-ωPBE-D3(BJ)": 55.0, "CCSD(T)": 55.7, "ωB97M-V in C-PCM": 52.0}, "energy_without_thermal_terms_by_ωB97M-V_kJ_per_mol": -2.9, "centre": "Si2", "centre's_charge": 1.65, "centre's_neighbours": [{"atoms": "Si2–H5", "group": "H, which leaves", "length_ang": 1.473, "bond_order": 0.82, "charge": -0.24}, {"atoms": "Si2–O1", "group": "OH₂", "length_ang": 2.083, "bond_order": 0.3, "charge": -0.72, "hydrogen_bonds_accepted": 0, "angle_from_the_leaving_atom": 80}, {"atoms": "Si2–O3", "group": "OH", "length_ang": 1.672, "bond_order": 0.69, "charge": -0.88, "hydrogen_bonds_accepted": 1, "angle_from_the_leaving_atom": 122}, {"atoms": "Si2–O4", "group": "OH", "length_ang": 1.71, "bond_order": 0.65, "charge": -0.95, "hydrogen_bonds_accepted": 0, "angle_from_the_leaving_atom": 99}, {"atoms": "Si2–O7", "group": "OH", "length_ang": 1.679, "bond_order": 0.69, "charge": -0.89, "hydrogen_bonds_accepted": 1, "angle_from_the_leaving_atom": 117}]}, {"point": "saddle 4", "what": "Between the two ends of its descents, Si2–H5 breaks, H15 moves from O8 to O7, H18 moves from O4 to O8, H19 moves from O7 to O9 and H20 moves from O9 to H5.", "unstable_mode_per_cm": "852i", "that_mode_mostly_changes": ["O9–H20", "H5–H20"], "free_energy_at_25_C_kJ_per_mol": {"ωB97M-V": 109.8, "PBE0-D3(BJ)": 99.4, "r²SCAN-D4": 86.7, "LC-ωPBE-D3(BJ)": 107.8, "CCSD(T)": 119.8, "ωB97M-V in C-PCM": 116.2}, "energy_without_thermal_terms_by_ωB97M-V_kJ_per_mol": 66.2, "centre": "Si2", "centre's_charge": 1.79, "centre's_neighbours": [{"atoms": "Si2–H5", "group": "H, which leaves", "length_ang": 1.679, "bond_order": 0.39, "charge": -0.28}, {"atoms": "Si2–O1", "group": "OH", "length_ang": 1.713, "bond_order": 0.63, "charge": -0.95, "hydrogen_bonds_accepted": 0, "angle_from_the_leaving_atom": 178}, {"atoms": "Si2–O3", "group": "OH", "length_ang": 1.678, "bond_order": 0.69, "charge": -0.92, "hydrogen_bonds_accepted": 0, "angle_from_the_leaving_atom": 85}, {"atoms": "Si2–O4", "group": "OH", "length_ang": 1.691, "bond_order": 0.66, "charge": -0.89, "hydrogen_bonds_accepted": 1, "angle_from_the_leaving_atom": 84}, {"atoms": "Si2–O6", "group": "OH", "length_ang": 1.675, "bond_order": 0.7, "charge": -0.93, "hydrogen_bonds_accepted": 0, "angle_from_the_leaving_atom": 85}], "other_changing_bonds": [{"atoms": "H5–H20", "length_ang": 1.005, "bond_order": 0.37}, {"atoms": "O7–H19", "length_ang": 1.552, "bond_order": 0.18}, {"atoms": "O9–H19", "length_ang": 1.026, "bond_order": 0.66}, {"atoms": "O9–H20", "length_ang": 1.213, "bond_order": 0.43}]}, "the products' complex"], "barrier_at_25_C_kJ_per_mol": {"ωB97M-V": 109.8, "PBE0-D3(BJ)": 99.4, "r²SCAN-D4": 86.7, "LC-ωPBE-D3(BJ)": 107.8, "CCSD(T)": 119.8, "ωB97M-V in C-PCM": 116.2}}, "net_reaction": {"about": "That bond's reaction with the neutral reagent, between separate molecules in the continuum with no explicit water, each at 1 mol/L but for water, which is pure. Against eight measured equilibria, ωB97M-V's net reactions are 28 kJ/mol (109%) too favourable for the four in which HF replaces a borate's OH, and 6 (47%) off on average for the rest.", "smiles": "O + O[SiH](O)O >> O[Si](O)(O)O + [H][H]", "free_energy_at_25_C_kJ_per_mol": {"ωB97M-V": -88.4, "PBE0-D3(BJ)": -81.8, "r²SCAN-D4": -95.5, "LC-ωPBE-D3(BJ)": -84.6, "CCSD(T)": -87.6, "ωB97M-V in C-PCM": -95.7}, "energy_without_thermal_terms_by_ωB97M-V_kJ_per_mol": -77.0}, "other_saddles_or_held_points": {"about": "These are the structures' own B3LYP-D4 energies, with no thermal terms, above the reactants' complex. None is on the paths above.", "list": [{"between": ["the reactants' complex", "the products' complex"], "is_a_saddle": true, "energy_kJ_per_mol": 130.3, "changing_bonds_ang": ["Si–H 1.68", "H–H 1.01", "O–H 1.56", "O–H 1.02", "O–H 1.21"]}]}, "starts_in_the_search": 9440, "series": ["Si–H, with OH or SiH₃ on the centre, in which what changes is the number of SiH₃ groups on the centre", "Si–H, with OH or GeH₃ on the centre, in which what changes is the number of GeH₃ groups on the centre", "Si–H, with H or OH on the centre, in which what changes is the number of OH groups on the centre", "Si–H, with OH or F on the centre, in which what changes is the number of F groups on the centre", "Si(OH)₃–H with each etchant"], "structures_ang": {"the separate cluster": ["O 0.189 -1.413 -0.868", "Si 0.120 0.157 -0.403", "O 1.232 0.567 0.734", "O -1.411 0.406 0.147", "H -0.138 -2.109 -0.278", "H 0.459 0.957 -1.584", "H 1.162 0.207 1.633", "H -1.613 1.229 0.619"], "the reactants' complex": ["O -1.300 -1.705 -1.128", "Si -0.598 -2.327 0.221", "O 1.036 -2.153 0.192", "O -1.235 -1.659 1.583", "H -0.888 -3.766 0.237", "O -1.183 1.020 -1.257", "O 1.453 1.352 -1.801", "O -0.777 1.044 1.443", "O 1.809 0.412 0.769", "H -1.306 -0.721 -1.244", "H 1.409 -1.263 0.410", "H 2.530 0.602 1.390", "H -1.788 1.532 -1.814", "H -1.154 -0.678 1.675", "H 1.730 1.084 -0.893", "H -0.263 1.232 -1.567", "H -1.063 1.218 0.513", "H -1.152 1.752 1.988", "H 1.757 2.267 -1.901", "H 0.984 0.758 1.185"], "saddle 1": ["O 0.808 0.035 1.481", "Si -0.448 1.150 1.131", "O -1.567 0.613 -0.040", "O -1.479 0.595 2.433", "H -0.404 2.491 1.775", "O 1.196 -1.651 -0.547", "O 0.547 1.820 -0.247", "O 1.431 0.252 -2.013", "O -1.442 -2.101 -0.589", "H 0.631 -0.460 2.296", "H -1.345 0.904 -0.937", "H -1.889 -0.272 2.293", "H 1.152 -1.114 0.299", "H 0.252 -1.962 -0.663", "H 1.361 -0.749 -1.365", "H 1.219 2.450 0.051", "H 1.108 0.972 -1.318", "H 2.362 0.440 -2.216", "H -1.872 -2.262 -1.443", "H -1.619 -1.151 -0.383"], "intermediate 1": ["O 0.732 -0.654 -1.620", "Si -0.872 -0.118 -1.310", "O -1.526 -0.543 0.241", "O -1.670 0.855 -2.457", "H -1.475 -1.394 -1.916", "O 2.167 -1.026 0.672", "O 0.140 2.034 1.988", "O 0.147 -0.509 2.169", "O -0.250 1.330 -0.530", "H 1.719 -0.915 -0.210", "H -2.029 -1.370 0.199", "H -2.148 0.322 -3.109", "H 2.495 -1.939 0.685", "H 0.004 1.873 1.006", "H 0.218 0.511 2.278", "H 0.745 -1.486 -2.118", "H 1.005 -0.781 1.670", "H -0.587 -0.591 1.445", "H 1.004 2.467 2.067", "H 0.181 1.932 -1.151"], "saddle 2": ["O 0.043 0.489 2.903", "Si -0.186 -0.361 1.443", "O -1.362 0.635 0.761", "O -0.688 -1.784 2.163", "H -0.349 -1.264 -0.006", "O -0.060 -0.695 -2.151", "O 1.403 -0.153 0.936", "O 2.320 0.337 -1.595", "O -1.820 1.264 -1.863", "H -0.641 0.360 3.574", "H -1.601 1.382 1.333", "H 0.862 -0.302 -2.121", "H -0.223 -1.015 -0.939", "H -0.691 0.081 -2.227", "H 1.954 0.300 1.595", "H 2.096 0.166 -0.647", "H -1.497 2.161 -2.038", "H -0.938 -2.496 1.557", "H 3.081 -0.232 -1.787", "H -1.702 1.127 -0.890"], "the products' complex": ["O 1.108 1.591 -2.516", "Si 0.679 0.624 -1.270", "O -0.624 1.227 -0.448", "O 2.007 0.568 -0.331", "H 0.166 3.771 0.995", "O 0.209 -0.831 -1.834", "O -0.424 -2.423 0.284", "O -2.238 -0.540 0.993", "O 1.870 -1.438 1.466", "H 0.423 1.892 -3.130", "H -0.509 2.062 0.035", "H 2.018 -0.129 0.379", "H -0.039 -1.516 -1.163", "H -1.756 0.151 0.484", "H 1.053 -1.893 1.152", "H -0.730 -3.342 0.251", "H -3.107 -0.605 0.570", "H -1.187 -1.877 0.607", "H 1.665 -1.142 2.367", "H -0.584 3.849 1.109"], "saddle 3": ["O -1.597 0.662 -0.744", "Si -1.458 -0.941 -0.320", "O -2.115 -1.602 -1.729", "O 0.097 -1.548 -0.342", "H -2.334 -1.492 0.720", "O 0.305 2.684 -0.835", "O 2.631 -0.697 0.385", "O -0.729 0.042 1.591", "O 1.481 1.599 1.414", "H -2.073 0.792 -1.580", "H -2.422 -2.519 -1.674", "H 0.274 -2.099 -1.121", "H -0.359 1.956 -0.843", "H 0.809 2.572 -1.655", "H 1.732 -1.042 0.172", "H 2.980 -1.302 1.057", "H 0.078 0.629 1.560", "H -0.528 -0.629 2.262", "H 1.191 2.076 0.601", "H 2.038 0.858 1.081"], "intermediate 2": ["O 0.782 -0.738 1.198", "Si -0.418 0.958 1.342", "O -1.583 -0.101 0.780", "O -1.490 2.279 1.520", "H 0.091 0.885 2.722", "O 1.077 -1.926 -1.142", "O 0.622 1.602 0.192", "O 1.648 0.568 -2.157", "O -1.676 -1.981 -1.248", "H 1.671 -0.586 1.556", "H -2.464 0.304 0.749", "H -1.178 2.996 2.091", "H 0.916 -1.201 0.310", "H 0.115 -2.055 -1.319", "H 1.325 -1.118 -1.651", "H 0.382 2.509 -0.055", "H 1.330 0.960 -1.309", "H 2.594 0.779 -2.193", "H -2.069 -2.792 -0.890", "H -1.674 -1.343 -0.496"], "saddle 4": ["O -1.667 -2.003 -1.966", "Si -1.210 -1.083 -0.595", "O -1.257 -2.380 0.470", "O 0.311 -0.594 -1.149", "H -0.810 -0.184 0.766", "O -2.489 -0.011 -0.741", "O 1.959 2.205 1.386", "O 2.578 -0.176 0.292", "O -0.578 2.006 0.997", "H -1.233 -2.864 -2.049", "H -1.005 -2.173 1.381", "H 0.527 -0.923 -2.036", "H -3.082 -0.221 -1.478", "H -0.823 2.454 0.168", "H 2.271 1.341 0.997", "H 2.397 2.898 0.867", "H 2.656 -0.883 0.950", "H 1.748 -0.377 -0.210", "H 0.430 2.152 1.129", "H -0.723 0.815 0.820"]}, "run_times": ["search by a learned potential (OrbMol-v2) plus a model of solvation, 2 runs (12 to 20 atoms): 287 to 1,190 s each on 16 vCPUs (AMD EPYC).", "convergence of saddles, with the descents to their ends, by B3LYP-D4 in C-PCM water, in PySCF, 5 runs (20 atoms): 287 to 436 s each on 8 vCPUs (AMD EPYC).", "relaxation of the lowest candidates by B3LYP-D4 in C-PCM water, in PySCF, 4 runs (20 atoms): 204 to 494 s each on 8 vCPUs (AMD EPYC, Intel Xeon).", "vibrations by B3LYP-D4 in C-PCM water, in PySCF, 8 runs (20 atoms): 242 to 377 s each on 16 vCPUs (AMD EPYC).", "search by a learned potential (OrbMol-v2) plus a model of solvation, 4 runs (2 to 9 atoms): 10 to 208 s each on 4 vCPUs (AMD EPYC).", "relaxation of the lowest candidates by B3LYP-D4 in C-PCM water, in PySCF, 5 runs (2 to 12 atoms): 12 to 133 s each on 4 vCPUs (AMD EPYC).", "vibrations by B3LYP-D4 in C-PCM water, in PySCF, 5 runs (2 to 12 atoms): 4 to 235 s each on 4 vCPUs (AMD EPYC, Intel Xeon).", "def2-TZVPD single points in PySCF, in four functionals in SMD water, and in ωB97M-V also in C-PCM and a vacuum, 13 runs (2 to 20 atoms): 5 to 428 s each on 4 vCPUs (AMD EPYC, Intel Xeon)."]}